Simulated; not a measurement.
{"formula": "Cs2SnVBr6", "space_group": "Fm-3m", "property": "band gap", "method": {"name": "HSE06, without phonons or spin–orbit coupling, but for the values that name the coupling", "program": "dft", "known_error": "In our tests on 44 magnetic insulators of 3d metals, HSE06 missed the measured gap, mostly an edge of absorption, by 0.7 eV on average, and was usually too wide."}, "notes": ["Whether the gap is direct is judged in the zone of the magnetic cell, which is twice as large as the crystal's primitive cell and folds its bands.", "Excitations within a partly filled d shell can absorb light far below this gap.", "That is with the moments along c, and is only an estimate, since a magnet's band edges may be other states in the two methods.", "The remaining notes are on the crystal's structure and ground state.", "r²SCAN+U+rVV10 can choose the wrong magnetic order, or give one to a crystal that really has none."], "structure": {"cell": {"a": 11.088}, "sites": [["Cs", "8c", 0.25, 0.25, 0.25], ["Sn", "4a", 0, 0, 0], ["V", "4b", 0.5, 0.5, 0.5], ["Br", "24e", 0.2615, 0, 0]], "relaxed_in": "r²SCAN+U+rVV10 (U = 1 eV on V)", "starting_structure": "a calculated one from the Alexandria database"}, "values": {"band_gap_eV": 3.28, "gap_type": "indirect", "least_direct_gap_eV": 3.33, "band_gap_with_spin_orbit_eV": 3.23, "sizes_of_the_largest_moments_within_atomic_spheres_μB": {"V": 2.6}}, "ground_state": {"method": "r²SCAN+U+rVV10", "program": "dft", "energy_above_hull_meV_per_atom": 37, "band_gap_eV": 2.5, "band_gap_with_spin_orbit_eV": 2.44, "magnetic_order": "antiferromagnetic"}, "notes_on_the_results": {"notes": ["The gap with spin–orbit coupling is HSE06's, less the 0.05 eV that the coupling takes from the gap in r²SCAN+U+rVV10 on this structure."]}, "run_times": {"this_property": ["HSE06 single point with band energies (20 atoms, 16 k-points, bands at 4 k-points, spin-polarised): 72 s on 16 vCPUs (Intel Xeon)."]}}